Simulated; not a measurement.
{"material": "AlN with In on 8.33% of the cation sites, as a (0001) film at +3% biaxial strain", "wanted": "its permittivity, stiffness and piezoelectric constants", "series": ["AlN with 4 X on cation sites, in a cell of 48 formula units, as a film at +3% strain: the element X changes", "AlN with 4 In on cation sites, in a cell of 48 formula units, as a film: the strain changes", "AlN with n In on cation sites, in a cell of 48 formula units, as a film at +3% strain: the number n changes"], "method": "Plane-wave PAW DFT in our DFT code, at 0 K, in a neutral periodic cell of 48 formula units, Al44In4N48, with a smooth cutoff centred at 570 eV (510 in HSE06). Structures were searched with the learned potential PET-MAD, and relaxed on the forces of r²SCAN+rVV10. The cations are in one fixed quasi-random arrangement. The film is a bulk cell with no surfaces, whose plane is held at this strain from the same composition's stress-free wurtzite phase (positive is tensile). Its height is free. Values in r²SCAN, PBEsol and LDA are each relaxed again in that functional, on its own lattice. Gaps are between the last filled and the first empty level on four k-points that include Γ, after a search for lower electronic states, and HSE06's are on the r²SCAN+rVV10 structures. Optical permittivities and Born charges are by perturbation theory, on k-points that our DFT code refines. The ions' harmonic response, the stiffness and the Berry phases are by finite differences on the k-point (¼, ¼, ¼).", "definitions": "Permittivities are relative and at fixed strain, stiffnesses are at fixed field, and piezoelectric constants are the proper ones. All are those of one domain, with no part from moving walls, hopping defects or a change of phase. Axis 3 is c, from a cation to the anion that it bonds along c, and the tensors are averaged about it. d33f = e33/C33 and e31f = e31 − e33·C13/C33 are a clamped film's, kt² = e33²/(e33² + ε₀·ε33·C33), and the sound speed is the longitudinal one at open circuit. Stiffnesses are the slopes of the stress in the strained state, and C13 is that of σ3. The effective polar frequency is that at which one vibration with all the Born charges' strength would give the ions' part of the permittivity. The shifts are means along axis 3, for a field or a strain along it, and linearity is tested only there. Coordinations are Hoppe's effective ones.", "known_errors": ["Mean errors of r²SCAN+rVV10 against measurements at room temperature, with marks that were set beforehand: undoped wurtzites' stiffness, 5% on 15 values (mark 10%); undoped wurtzites' piezoelectric constants, 17% on 6 values (mark 20%); undoped wurtzites' static permittivity, 8% on 5 values (mark 15%); AlScN's stiffness, 5% on 14 values (mark 10%) and 8% on 6 changes with doping (mark 50%); AlScN's piezoelectric constants e, 10% on 11 values (mark 20%) and 22% on 2 changes with doping (mark 50%); AlScN's piezoelectric constants d, 13% on 7 values (mark 30%); d33 in wurtzite alloys other than AlScN, 57% on 4 values (mark 30%), which misses; their gain in d33, 37% on 6 changes with doping (mark 50%); AlN alloys' coupling, 36% on 7 values (mark 30%) and 65% on 2 changes with doping (mark 50%), which misses; AlN alloys' sound speed, 6% on 5 values (mark 7%) and 20% on 3 changes with doping (mark 50%); AlN alloys' static permittivity, 19% on 8 values (mark 20%); wurtzites' optical permittivity, 12% on 11 values (mark 10%) and 37% on 5 changes with doping (mark 50%), which misses.", "For AlN and its alloys alone, the sizes were off by these amounts: static permittivity −35 to +15% (9 values); constants e −13 to +24% (14 values); constants d −22 to +28% (9 values); coupling −4 to +94% (7 values); stiffness −16 to +14% (19 values); optical permittivity −6 to −3% (3 values).", "Most alloys' measured values are films' or resonators', and laboratories differ by up to about half, so that error may not all be the method's. Strained films, GaN's piezoelectric constants and hosts other than AlN, GaN and ZnO weren't checked against measurements.", "Against denser k-meshes, in three alloys, the semilocal permittivities, stiffnesses and e33 moved by 0.2% at most, and the shears' e by under 2%.", "In 8 polar cells VASP, along our DFT code's patterns of shifts, differed on average by 12.6% in the ions' part of ε33, 1.2% in e33 and 0.3% in C33.", "In 12 nitride alloys, the standard deviation between two or three quasi-random arrangements was 0 to 8% in e33, 1 to 12% in d33f and 0 to 5% in ε33."], "phases": {"wurtzite": {"static_permittivity_33": {"r²SCAN+rVV10": 10.12, "r²SCAN": 10.12, "PBEsol": 10.9, "LDA": 10.59}, "static_permittivity_11": {"r²SCAN+rVV10": 8.7, "r²SCAN": 8.74, "PBEsol": 9.23, "LDA": 8.98}, "optical_permittivity_33": {"r²SCAN+rVV10": 4.62, "r²SCAN": 4.6, "PBEsol": 5.06, "LDA": 4.93}, "optical_permittivity_11": {"r²SCAN+rVV10": 4.49, "r²SCAN": 4.48, "PBEsol": 4.88, "LDA": 4.77}, "e33_C_per_m2": {"r²SCAN+rVV10": 2.04, "r²SCAN": 1.98, "PBEsol": 2.13, "LDA": 2.19}, "e31_C_per_m2": {"r²SCAN+rVV10": -0.43, "r²SCAN": -0.4, "PBEsol": -0.47, "LDA": -0.5}, "e15_C_per_m2": {"r²SCAN+rVV10": -0.14, "r²SCAN": -0.13, "PBEsol": -0.17, "LDA": -0.19}, "d33f_pm_per_V": {"r²SCAN+rVV10": 7.1, "r²SCAN": 6.86, "PBEsol": 8.09, "LDA": 7.95}, "e31f_C_per_m2": {"r²SCAN+rVV10": -1.17, "r²SCAN": -1.09, "PBEsol": -1.3, "LDA": -1.36}, "thickness_coupling_kt2_percent": {"r²SCAN+rVV10": 13.9, "r²SCAN": 13.2, "PBEsol": 15.2, "LDA": 15.7}, "C33_GPa": {"r²SCAN+rVV10": 288, "r²SCAN": 289, "PBEsol": 263, "LDA": 276}, "C11_GPa": {"r²SCAN+rVV10": 333, "r²SCAN": 332, "PBEsol": 311, "LDA": 327}, "C12_GPa": {"r²SCAN+rVV10": 97, "r²SCAN": 94, "PBEsol": 94, "LDA": 100}, "C13_GPa": {"r²SCAN+rVV10": 103, "r²SCAN": 101, "PBEsol": 102, "LDA": 108}, "C44_GPa": {"r²SCAN+rVV10": 122, "r²SCAN": 122, "PBEsol": 112, "LDA": 116}, "sound_speed_along_c_km_per_s": {"r²SCAN+rVV10": 9.66, "r²SCAN": 9.66, "PBEsol": 9.33, "LDA": 9.46}, "gap_eV": {"r²SCAN+rVV10": 3.52, "r²SCAN": 3.53, "PBEsol": 2.88, "LDA": 3.11, "HSE06": 4.28}, "lattice_constants_A": {"r²SCAN+rVV10": [3.232, 4.942], "r²SCAN": [3.236, 4.952], "PBEsol": [3.241, 4.947], "LDA": [3.215, 4.908]}, "what_explains_them_in_r²SCAN+rVV10": {"c_over_a": 1.529, "mean_u": 0.3899, "least_and_most_buckling_of_a_column_A": [0.43, 0.59], "volume_per_cation_site_A3": 22.36, "density_g_per_cm3": 3.587, "by_element": {"Al": {"coordination": 4.0, "bond_A": 1.923, "bader_charge_e": 2.49, "born_charge_11_33_e": [2.56, 2.73], "shift_against_N_pm_per_MV_per_cm": 0.24, "shift_against_N_pm_per_percent_of_strain": 1.13}, "In": {"coordination": 4.0, "bond_A": 2.138, "bader_charge_e": 1.56, "born_charge_11_33_e": [2.65, 2.93], "shift_against_N_pm_per_MV_per_cm": 0.32, "shift_against_N_pm_per_percent_of_strain": 1.92}, "N": {"coordination": 3.9, "bond_A": 1.931, "bader_charge_e": -2.42, "born_charge_11_33_e": [-2.57, -2.75]}}, "mean_stress_in_the_plane_GPa": 12.2, "effective_polar_frequency_11_33_per_cm": [604, 566], "ions'_part_of_the_permittivity_33": {"linear": 5.5, "between fields of ±1 MV/cm": 5.49}, "with_the_ions_clamped": {"e33_C_per_m2": -0.32, "C33_GPa": 406}, "ions'_part_of_e33_C_per_m2": {"linear": 2.36, "between strains of ±0.5%": 2.37}}}}, "changes": {"from": "AlN with In on 8.33% of the cation sites, as a (0001) film at 0% biaxial strain", "the wurtzite phase's static permittivity along c": {"r²SCAN+rVV10": 0.66, "r²SCAN": 0.63, "PBEsol": 0.78, "LDA": 0.76, "methods_agree_on_the_sign": "yes"}, "the wurtzite phase's e33, in C/m²": {"r²SCAN+rVV10": 0.6, "r²SCAN": 0.58, "PBEsol": 0.64, "LDA": 0.64, "methods_agree_on_the_sign": "yes"}, "the wurtzite phase's d33 with its plane clamped, in pm/V": {"r²SCAN+rVV10": 3.22, "r²SCAN": 3.1, "PBEsol": 3.77, "LDA": 3.68, "methods_agree_on_the_sign": "yes"}, "the wurtzite phase's thickness coupling kt², in %": {"r²SCAN+rVV10": 7.6, "r²SCAN": 7.3, "PBEsol": 8.5, "LDA": 8.6, "methods_agree_on_the_sign": "yes"}, "the wurtzite phase's C33, in GPa": {"r²SCAN+rVV10": -84, "r²SCAN": -82, "PBEsol": -82, "LDA": -86, "methods_agree_on_the_sign": "yes"}}, "r²SCAN+rVV10_structure_of_the_wurtzite_phase": {"cell_A": [[9.697, 0.0, 0.0], [0.0, 11.197, 0.0], [0.0, 0.0, 9.885]], "fractional_positions": {"Al": "0.9989 0.0017 0.0000; 0.1651 0.2501 0.9998; 0.0007 0.1664 0.2502; 0.1608 0.4153 0.2463; 0.9957 0.9997 0.5004; 0.1620 0.2511 0.5003; 0.9998 0.1667 0.7496; 0.1615 0.4173 0.7550; 0.9984 0.5006 0.0002; 0.1646 0.7497 0.0007; 0.0024 0.6670 0.2503; 0.1617 0.9160 0.2455; 0.9953 0.4987 0.5006; 0.1616 0.7522 0.5004; 0.0008 0.6661 0.7499; 0.1633 0.9164 0.7555; 0.3326 0.0003 0.0006; 0.5008 0.2473 0.0048; 0.3308 0.1697 0.2465; 0.5038 0.4110 0.2467; 0.5046 0.2462 0.4958; 0.3315 0.1640 0.7544; 0.3312 0.5012 0.0057; 0.4977 0.7518 0.9960; 0.3297 0.6735 0.2475; 0.5011 0.9190 0.2461; 0.5032 0.7525 0.5055; 0.3288 0.6714 0.7543; 0.5013 0.9173 0.7550; 0.6684 0.0003 0.9999; 0.8340 0.2492 0.9999; 0.6691 0.1643 0.2497; 0.8361 0.4121 0.2503; 0.6721 0.9981 0.5001; 0.8337 0.2486 0.4996; 0.6685 0.1620 0.7499; 0.8376 0.4155 0.7510; 0.6695 0.4972 0.0010; 0.8376 0.7523 0.9966; 0.8370 0.9197 0.2497; 0.6751 0.4989 0.5021; 0.8355 0.7509 0.5047; 0.6705 0.6692 0.7507; 0.8350 0.9175 0.7507", "In": "0.3323 0.9999 0.4955; 0.4999 0.4142 0.7491; 0.3309 0.5018 0.4894; 0.6672 0.6681 0.2465", "N": "0.9997 0.0033 0.1922; 0.1644 0.2502 0.1915; 0.9990 0.1646 0.4448; 0.1465 0.4095 0.4368; 0.0003 0.0010 0.6948; 0.1669 0.2506 0.6956; 0.9998 0.1669 0.9427; 0.1651 0.4168 0.9486; 0.9973 0.5013 0.1926; 0.1641 0.7500 0.1922; 0.9984 0.6645 0.4453; 0.1474 0.9108 0.4369; 0.9997 0.4996 0.6947; 0.1643 0.7529 0.6948; 0.0008 0.6657 0.9423; 0.1645 0.9165 0.9485; 0.3312 0.0017 0.1970; 0.5012 0.2449 0.1960; 0.3312 0.1844 0.4373; 0.5193 0.4096 0.4416; 0.3311 0.9975 0.7129; 0.4997 0.2306 0.6879; 0.3330 0.1679 0.9476; 0.4987 0.4155 0.9651; 0.3324 0.5012 0.2021; 0.4850 0.7591 0.1852; 0.3336 0.6879 0.4391; 0.5182 0.9106 0.4380; 0.3155 0.5093 0.7053; 0.4990 0.7509 0.6998; 0.3312 0.6675 0.9468; 0.5013 0.9187 0.9466; 0.6692 0.9996 0.1923; 0.8352 0.2474 0.1938; 0.6702 0.1629 0.4429; 0.8346 0.4141 0.4436; 0.6684 0.9971 0.6945; 0.8329 0.2491 0.6939; 0.6671 0.1667 0.9439; 0.8347 0.4148 0.9435; 0.6707 0.4842 0.1905; 0.8508 0.7594 0.1878; 0.6684 0.6662 0.4630; 0.8343 0.9153 0.4441; 0.6838 0.5066 0.6934; 0.8367 0.7525 0.6978; 0.6677 0.6666 0.9471; 0.8341 0.9184 0.9429"}}, "run_times": ["one phase's search with PET-MAD, and its r²SCAN+rVV10 relaxations in our DFT code (96 atoms): 124 s on 4 vCPUs (AMD EPYC).", "one phase's search with PET-MAD, and its r²SCAN+rVV10 relaxations in our DFT code (96 atoms): 125 s on 8 vCPUs (AMD EPYC).", "one phase's r²SCAN+rVV10 relaxations in our DFT code as a clamped film, with starts and steps from PET-MAD (96 atoms): 120 s on 8 vCPUs (AMD EPYC).", "r²SCAN+rVV10 relaxations and responses to fields and strains, for 1 phase, in our DFT code (96 atoms): 45 s on one H200.", "the phases relaxed again in r²SCAN, in our DFT code, with steps from PET-MAD (96 atoms): 96 s on 8 vCPUs (AMD EPYC).", "r²SCAN relaxations and responses to fields and strains, for 1 phase, in our DFT code (96 atoms): 29 s on one H200.", "the phases relaxed again in PBEsol, in our DFT code, with steps from PET-MAD (96 atoms): 65 s on 8 vCPUs (AMD EPYC).", "PBEsol relaxations and responses to fields and strains, for 1 phase, in our DFT code (96 atoms): 31 s on one H200.", "the phases relaxed again in LDA, in our DFT code, with steps from PET-MAD (96 atoms): 73 s on 8 vCPUs (AMD EPYC).", "LDA relaxations and responses to fields and strains, for 1 phase, in our DFT code (96 atoms): 25 s on one H200.", "HSE06 single points in our DFT code, with a search for lower electronic states (96 atoms): 9 s on one H200."]}